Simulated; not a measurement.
{"formula": "KB6", "space_group": "Pm-3m", "property": "relaxed structure and ground state", "method": {"name": "PBE+D3", "program": "dft", "in_general": "The crystal is relaxed with density functional theory in a plane-wave PAW code, using PBE+D3, with spin. That is PBE, a GGA functional, with the D3(BJ) correction for dispersion forces. DFT starts from a learned potential's guess (PET-MAD or PET-OMat) where that lies near the starting structure, and from the starting structure too where the guess goes far. A few collinear magnetic orders are tried wherever a moment survives, and the relaxation keeps the starting symmetry unless such an order lowers it. All this is at 0 K, for perfectly ordered crystals, without zero-point energy, spin–orbit coupling or a Hubbard U."}, "structure": {"cell": {"a": 4.193}, "sites": [["K", "1a", 0, 0, 0], ["B", "6f", 0.1988, 0.5, 0.5]], "relaxed_in": "PBE+D3", "starting_structure": "a calculated one from the Materials Project", "before_relaxation": {"space_group": "Pm-3m", "cell": {"a": 4.212}, "sites": [["K", "1a", 0, 0, 0], ["B", "6f", 0.1989, 0.5, 0.5]]}}, "values": {"volume_Å3_per_atom": 10.53, "density_g_per_cm3": 2.34, "formation_energy_eV_per_atom": -0.032, "band_gap_eV": 0.0, "magnetic_order": "none"}, "notes_on_the_results": {"notes": ["Relaxed KB₆: space group Pm-3m, 7 atoms in the primitive cell, 10.53 Å³ per atom, 2.34 g/cm³", "Neighbours: K has 24 B at 3.08 Å. B has 5 B (1 at 1.67 and 4 at 1.79 Å) and 4 K at 3.08 Å.", "Formation energy: −0.032 eV per atom, from bcc K (space group Im-3m) and α-rhombohedral B (space group R-3m).", "Magnetism: no moments survive from a start with parallel spins.", "Band gap (PBE+D3): none, so it is a metal. The density of states at the Fermi level, averaged over about 0.1 eV, is 0.20 per eV per atom."]}, "run_times": {"this_calculation": ["PBE+D3 single point, 4 runs (7 atoms): from 3 s (128 k-points, spin-polarised) to 5 s (1,372 k-points) on 4 vCPUs (AMD EPYC), summing to 14 s.", "PBE+D3 relaxation (7 atoms, 500 k-points, 6 steps): 5 s on 4 vCPUs (AMD EPYC).", "PBE+D3 single point with band energies (7 atoms, 686 k-points, bands at 118 k-points): 4 s on 4 vCPUs (AMD EPYC).", "s-dftd3, D3 dispersion energies at several volumes (7 atoms): 1 s on 4 vCPUs (Intel Xeon).", "Together these used 96 vCPU-seconds."]}}